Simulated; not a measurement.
{"material": "amorphous SiO₂/largely crystalline HfO₂ with an oxide layer of 50% Ga and 50% Sr", "family": "dipole layers between amorphous silica and largely crystalline hafnia", "design": {"dopant": "Sr", "codopant": "Ga", "share": 50}, "added_cations_1e14_per_cm2": {"Ga": 3.63, "Sr": 3.63}, "method": "Learned potentials made this structure. NEP89 quenched the two films, and PET-MAD relaxed them, and then, with every mass set to 25 u, melted the middle of the stack at 5000 K, held it at 3200 K for 4.5 ps, cooled it to 1400 K in 9 ps and then to 100 K, and relaxed it. r²SCAN at 500 eV (PAW, Γ point, dipole correction) then relaxed it for up to 12 steps, towards 0.12 eV/Å. Atoms tagged 0 stayed where the potentials put them, and those tagged 2 moved as one body. The undoped stacks' and crystalline oxides' values were calculated beforehand in the DFT code, with the same PAW files. A threshold shift is the vacuum step of a blank, which is the same stack with a layer of HfO₂, less this stack's.", "check_against_measurements": "This method missed its check: for six elements, differences between mean shifts were 0.32 V off, where 0.25 was allowed and predicting no change gives 0.44. That supports a large change's direction, and not its size. The other quantities are unchecked. No measured shift was compared for Ga. Measured with Sr alone, in other stacks: the most negative of five caps of unknown dose (Kirsch et al., Applied Physics Letters, 2008), whose shifts were 0.25 to 0.6 V in size (Sivasubramani et al., VLSI Symposium 2007).", "limits": "There is no silicon channel, gate metal or fixed charge, and the layer was put at the interface by hand. The potentials have no explicit long-range electrostatics. PET-MAD's energies favour large dipoles more than r²SCAN's do, so it probably exaggerates differences between layers. The slab's free faces can set its gap. The melt's height is fixed by an assumed volume for each oxide, which the added thickness mostly repeats.", "note": "This is one small glass. Its step scatters from glass to glass by 0.6 to 1.2 V, depending on the layer, so only the mean of many is a prediction. A state's shares are as the DFT code divides it among the atoms, and another division would give other shares.", "zero_of_the_shifts": "The blank only adds HfO₂ to HfO₂, which should shift nothing, yet its vacuum step lies 0.26 ± 0.05 V from that of the stack with no layer, for an unknown cause. So the zero of these shifts is unsure by about that much, and those from the blank were mostly more negative than the measured ones.", "threshold_shift_of_all_cells_V": {"mean": -0.615, "standard_error": 0.08, "cells": 128, "mean_from_the_stack_with_no_layer": -0.35}, "r2SCAN": {"vacuum_step_hafnia_less_silica_eV": -2.87, "slab_gap_eV": 2.792, "highest_filled_state_shares": {"Si": 0.05, "O": 0.94, "Hf": 0.0, "Ga": 0.0, "Sr": 0.01}, "lowest_empty_state_shares": {"Si": 0.0, "O": 0.39, "Hf": 0.6, "Ga": 0.0, "Sr": 0.0}, "threshold_shift_V": 1.397, "largest_force_left_eV_per_angstrom": 0.098, "dopants": {"Ga": {"effective_coordination_number": 3.94, "oxygen_bond_angstrom": 1.853, "share_of_its_oxygens_on_Si": 0.5, "share_of_its_oxygens_on_Hf": 0.5}, "Sr": {"effective_coordination_number": 4.96, "oxygen_bond_angstrom": 2.52, "share_of_its_oxygens_on_Si": 0.63, "share_of_its_oxygens_on_Hf": 0.47}}, "Si_O_Si_bridges": 41, "oxygens_on_one_Si": 14, "O_O_bonds": 0}, "structure_from_the_learned_potentials": {"cell_angstrom": [10.5, 10.5, 29.0], "elements": "Si Si O O O O O Si O O Si O O O Si O O O Si O O Si Si O O O O Si O O O O Si O Si O Si O Si O O O O O Si O Si Si Si O O Si Si O O O O O O Si O O O O O Si O Si Si O Si O O O O Hf O Hf Hf Hf O O O O O O Hf Hf Hf O O O Hf Hf Hf O O O O O Hf O O O O Hf Hf O O Hf O Hf O O O Hf Hf O O O Hf Hf O O Hf O Hf Hf O Hf O Hf O O O O O O O O O O O O O O O O Ga Ga O Sr Sr Sr O Sr O O O O Ga Ga", "tags": "000111010100000011001001000110110001111011011111100000000101101100010110222122122112112112122112112122221111222212121212121111222122111111112222111111111111111111", "positions_angstrom": [[7.484, 8.54, 6.364], [7.099, 0.85, 6.353], [1.597, 6.34, 6.022], [5.925, 10.183, 12.248], [3.267, 6.296, 12.632], [8.451, 10.161, 11.568], [4.735, 9.194, 9.031], [2.901, 7.828, 12.011], [6.748, 2.186, 5.486], [9.782, 2.874, 11.654], [2.865, 2.581, 6.489], [6.34, 3.605, 7.597], [8.898, 7.745, 6.411], [1.711, 3.65, 6.052], [1.023, 4.974, 6.663], [5.766, 0.5, 7.252], [0.224, 6.101, 11.073], [3.017, 4.468, 14.593], [5.43, 6.338, 6.128], [4.28, 2.982, 5.849], [7.057, 1.979, 11.762], [6.027, 9.98, 8.503], [9.657, 0.68, 8.183], [8.376, 6.976, 10.345], [5.428, 6.012, 7.743], [2.886, 7.628, 7.979], [1.308, 4.886, 8.265], [4.188, 3.297, 14.788], [6.663, 5.207, 12.718], [9.919, 5.189, 6.472], [6.592, 0.321, 9.768], [5.838, 7.601, 11.499], [6.574, 5.019, 8.38], [10.076, 2.051, 8.977], [5.82, 3.424, 6.056], [1.555, 2.982, 10.262], [5.642, 8.652, 12.673], [0.806, 1.444, 14.898], [0.235, 6.744, 12.568], [6.456, 7.503, 5.698], [4.117, 2.332, 13.529], [0.844, 5.537, 13.551], [7.07, 8.876, 7.912], [1.407, 7.934, 12.691], [2.408, 5.816, 13.967], [6.481, 4.896, 9.981], [6.999, 4.765, 14.24], [7.022, 0.422, 11.324], [9.792, 9.942, 10.694], [3.097, 2.569, 8.088], [2.08, 8.963, 5.893], [1.762, 10.338, 6.723], [2.645, 7.499, 6.374], [8.332, 1.097, 7.373], [2.472, 10.2, 8.167], [7.482, 9.965, 5.552], [10.321, 6.966, 8.422], [2.825, 8.398, 10.481], [4.007, 6.961, 5.685], [9.926, 7.085, 10.019], [0.402, 0.6, 11.003], [2.395, 1.121, 5.968], [9.302, 9.999, 9.165], [3.576, 4.509, 9.838], [0.201, 0.15, 7.052], [9.241, 6.435, 7.301], [7.943, 5.784, 7.992], [0.18, 2.193, 10.51], [3.154, 8.936, 8.9], [10.443, 8.49, 10.705], [2.392, 3.814, 9.085], [5.884, 4.93, 5.4], [5.664, 4.187, 21.584], [5.666, 7.687, 21.577], [8.191, 0.694, 21.778], [0.25, 7.772, 19.436], [8.188, 7.692, 21.775], [4.407, 0.687, 23.161], [5.644, 0.892, 19.454], [9.657, 4.19, 23.173], [2.937, 7.684, 21.768], [9.313, 7.199, 13.173], [4.482, 2.734, 19.154], [0.417, 0.7, 21.579], [9.444, 4.414, 18.018], [1.123, 5.956, 19.842], [4.409, 4.185, 23.166], [8.131, 5.968, 17.483], [8.406, 7.86, 14.837], [5.697, 2.439, 23.541], [7.34, 6.015, 15.297], [0.413, 4.187, 21.59], [9.657, 7.69, 23.162], [2.712, 9.489, 17.818], [0.495, 4.082, 19.333], [3.258, 2.433, 23.595], [1.546, 9.455, 19.912], [9.652, 2.35, 19.528], [0.449, 9.442, 23.524], [3.955, 0.437, 18.547], [1.826, 9.438, 22.057], [0.415, 7.686, 21.579], [2.941, 0.69, 21.77], [3.258, 9.435, 23.582], [1.168, 8.072, 17.645], [0.34, 0.694, 19.492], [5.672, 4.339, 19.483], [7.067, 0.832, 18.042], [8.508, 5.945, 23.594], [9.661, 0.691, 23.164], [5.668, 0.697, 21.582], [1.821, 2.437, 22.069], [10.34, 8.944, 14.995], [5.697, 9.438, 23.528], [6.946, 5.912, 19.985], [7.073, 5.94, 22.066], [2.909, 2.281, 17.972], [8.189, 4.19, 21.787], [4.414, 5.782, 19.312], [3.259, 5.94, 23.592], [9.744, 0.43, 15.396], [7.076, 9.442, 22.065], [1.707, 2.415, 19.921], [9.502, 9.751, 19.081], [5.56, 7.437, 19.393], [6.585, 7.289, 17.661], [4.406, 7.685, 23.156], [1.821, 5.934, 22.069], [8.51, 9.441, 23.593], [8.183, 2.634, 18.181], [0.448, 5.942, 23.54], [7.073, 2.441, 22.071], [1.464, 0.759, 17.819], [4.128, 8.228, 18.292], [6.608, 9.405, 19.71], [9.225, 1.874, 16.715], [6.897, 4.224, 17.807], [8.659, 0.937, 13.935], [9.625, 6.593, 16.061], [9.072, 7.13, 18.757], [8.509, 2.44, 23.6], [5.697, 5.939, 23.533], [0.449, 2.437, 23.543], [2.938, 4.186, 21.784], [6.466, 8.309, 14.05], [8.193, 9.267, 16.372], [5.625, 4.097, 14.864], [3.963, 8.736, 12.918], [6.982, 6.224, 11.176], [8.499, 2.408, 12.87], [8.276, 3.746, 14.186], [2.755, 0.382, 14.052], [0.161, 3.722, 15.569], [4.752, 7.622, 15.908], [1.604, 3.79, 17.705], [4.955, 3.536, 11.415], [3.186, 9.517, 15.97], [6.906, 2.509, 19.965], [3.793, 2.555, 16.188], [2.31, 6.86, 15.225], [0.735, 7.614, 15.919], [7.879, 9.571, 18.169]]}, "structure_after_r2SCAN": {"cell_angstrom": [10.5, 10.5, 29.0], "elements": "Si Si O O O O O Si O O Si O O O Si O O O Si O O Si Si O O O O Si O O O O Si O Si O Si O Si O O O O O Si O Si Si Si O O Si Si O O O O O O Si O O O O O Si O Si Si O Si O O O O Hf O Hf Hf Hf O O O O O O Hf Hf Hf O O O Hf Hf Hf O O O O O Hf O O O O Hf Hf O O Hf O Hf O O O Hf Hf O O O Hf Hf O O Hf O Hf Hf O Hf O Hf O O O O O O O O O O O O O O O O Ga Ga O Sr Sr Sr O Sr O O O O Ga Ga", "tags": "000111010100000011001001000110110001111011011111100000000101101100010110222122122112112112122112112122221111222212121212121111222122111111112222111111111111111111", "positions_angstrom": [[7.484, 8.54, 6.364], [7.099, 0.85, 6.353], [1.597, 6.34, 6.022], [5.907, 10.272, 12.212], [3.424, 6.256, 12.483], [8.439, 10.1, 11.562], [4.735, 9.194, 9.031], [3.019, 7.793, 11.94], [6.748, 2.186, 5.486], [9.859, 2.972, 11.604], [2.865, 2.581, 6.489], [6.34, 3.605, 7.597], [8.898, 7.745, 6.411], [1.711, 3.65, 6.052], [1.023, 4.974, 6.663], [5.766, 0.5, 7.252], [0.302, 6.081, 10.97], [3.139, 4.437, 14.441], [5.43, 6.338, 6.128], [4.28, 2.982, 5.849], [7.155, 2.007, 11.682], [6.027, 9.98, 8.503], [9.657, 0.68, 8.183], [8.427, 7.041, 10.328], [5.428, 6.012, 7.743], [2.886, 7.628, 7.979], [1.308, 4.886, 8.265], [4.404, 3.368, 14.61], [6.762, 5.287, 12.645], [9.919, 5.189, 6.472], [6.607, 0.336, 9.749], [5.903, 7.682, 11.376], [6.574, 5.019, 8.38], [10.076, 2.051, 8.977], [5.82, 3.424, 6.056], [1.62, 2.946, 10.242], [5.726, 8.703, 12.572], [1.069, 1.476, 14.587], [0.357, 6.698, 12.461], [6.456, 7.503, 5.698], [4.394, 2.429, 13.334], [0.994, 5.488, 13.42], [7.07, 8.876, 7.912], [1.536, 7.854, 12.631], [2.562, 5.793, 13.81], [6.527, 4.914, 9.972], [7.148, 4.87, 14.148], [7.061, 0.446, 11.292], [9.806, 9.939, 10.699], [3.097, 2.569, 8.088], [2.08, 8.963, 5.893], [1.762, 10.338, 6.723], [2.645, 7.499, 6.374], [8.332, 1.097, 7.373], [2.472, 10.2, 8.167], [7.482, 9.965, 5.552], [10.321, 6.966, 8.422], [2.849, 8.428, 10.464], [4.007, 6.961, 5.685], [9.968, 7.11, 9.999], [0.38, 0.625, 11.019], [2.395, 1.121, 5.968], [9.315, 10.001, 9.173], [3.585, 4.565, 9.783], [0.201, 0.15, 7.052], [9.241, 6.435, 7.301], [7.943, 5.784, 7.992], [0.217, 2.211, 10.484], [3.154, 8.936, 8.9], [10.504, 8.504, 10.707], [2.406, 3.829, 9.066], [5.884, 4.93, 5.4], [5.99, 4.339, 21.262], [5.992, 7.84, 21.255], [8.518, 0.846, 21.456], [0.595, 7.903, 19.134], [8.515, 7.844, 21.453], [4.734, 0.839, 22.839], [5.948, 1.046, 19.141], [9.983, 4.342, 22.851], [3.264, 7.836, 21.446], [9.444, 7.156, 13.067], [4.793, 2.858, 18.882], [0.743, 0.852, 21.257], [9.744, 4.545, 17.76], [1.489, 6.095, 19.535], [4.735, 4.337, 22.844], [8.412, 6.1, 17.306], [8.576, 7.958, 14.652], [6.023, 2.591, 23.219], [7.532, 6.129, 15.163], [0.739, 4.34, 21.268], [9.984, 7.842, 22.84], [3.018, 9.619, 17.508], [0.815, 4.23, 19.018], [3.584, 2.585, 23.273], [1.864, 9.611, 19.608], [9.969, 2.498, 19.268], [0.775, 9.594, 23.202], [4.265, 0.558, 18.251], [2.152, 9.59, 21.734], [0.741, 7.838, 21.257], [3.268, 0.842, 21.448], [3.585, 9.587, 23.26], [1.451, 8.228, 17.334], [0.626, 0.828, 19.172], [5.977, 4.465, 19.159], [7.36, 0.98, 17.742], [8.834, 6.097, 23.272], [9.987, 0.843, 22.842], [5.994, 0.85, 21.26], [2.148, 2.59, 21.747], [10.566, 9.017, 14.702], [6.023, 9.59, 23.206], [7.276, 6.042, 19.64], [7.4, 6.092, 21.744], [3.194, 2.382, 17.734], [8.515, 4.343, 21.465], [4.751, 5.925, 18.951], [3.585, 6.092, 23.27], [10.015, 0.486, 15.158], [7.402, 9.594, 21.743], [2.023, 2.551, 19.617], [9.798, 9.894, 18.795], [5.871, 7.595, 19.093], [6.927, 7.539, 17.393], [4.732, 7.837, 22.834], [2.147, 6.087, 21.747], [8.836, 9.593, 23.271], [8.511, 2.762, 17.904], [0.774, 6.094, 23.218], [7.399, 2.593, 21.749], [1.764, 0.874, 17.511], [4.409, 8.356, 18.041], [6.927, 9.565, 19.448], [9.616, 1.936, 16.53], [7.197, 4.336, 17.509], [8.799, 1.014, 13.823], [9.831, 6.742, 15.886], [9.403, 7.254, 18.562], [8.836, 2.592, 23.278], [6.023, 6.091, 23.211], [0.775, 2.589, 23.221], [3.264, 4.338, 21.462], [6.608, 8.365, 13.907], [8.513, 9.444, 16.125], [5.754, 4.276, 14.803], [4.061, 8.696, 12.865], [7.031, 6.28, 11.109], [8.572, 2.486, 12.784], [8.387, 3.815, 14.107], [3.055, 0.463, 13.776], [0.442, 3.731, 15.279], [4.958, 7.577, 15.683], [1.901, 3.902, 17.405], [5.041, 3.502, 11.215], [3.483, 9.559, 15.674], [7.229, 2.657, 19.659], [4.057, 2.552, 15.966], [2.497, 6.846, 15.056], [0.954, 7.713, 15.644], [8.165, 9.708, 17.894]]}, "run_times": ["melt and quench of 2 cells with the learned potential PET-MAD, 64 runs (162 atoms): 2,303 to 5,479 s each on 4 vCPUs (AMD EPYC, Intel Xeon).", "r²SCAN relaxation, 128 runs (162 atoms): 106 to 926 s each on 16 vCPUs (AMD EPYC, Intel Xeon).", "HSE06 single point, 4 runs (162 atoms): 407 to 569 s each on 16 vCPUs (AMD EPYC)."]}